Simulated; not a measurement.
{"formula": "Au3NbTe4", "space_group": "P-43m", "property": "large polarons", "method": {"name": "r²SCAN+rVV10, by Fröhlich's model and Feynman's solution of it, from the band masses, the Born charges and the vibrations at Γ, with the response to a field in r²SCAN", "program": "dft", "known_error": "In our tests on six simple semiconductors and halides, the electrons' coupling lay within 20% of the value that follows from measurements in five (listed by Devreese, arXiv:cond-mat/0004497) and was half of it in CuCl (whose measured phonon we took from memory), and holes, edges of d or f bands and compounds of Pb, Bi or Po weren't tested."}, "notes": ["Spin–orbit coupling is left out. Where an edge is made of the levels of Au or Te, other than s levels, it can change that carrier's mass severalfold, and the other values change with the mass.", "Masses are in electron masses, at the polar phonons' energy from each band edge, and α is the Fröhlich coupling. The model leaves out short-range forces, which can trap a carrier whatever its α.", "Here k is in the reciprocal vectors of the cell that is given.", "The remaining notes are on the crystal's structure and ground state.", "Without spin–orbit coupling, a narrow gap in r²SCAN+rVV10 of a compound of Sb, Te, Hg or Tl can be too wide as well as too narrow."], "caution": "Some of these results are doubtful; see the notes after them.", "values": {"electron_frohlich_coupling": null, "electron_polaron_binding_meV": null, "electron_polaron_mass_m_e": null, "hole_frohlich_coupling": 0.173, "hole_polaron_binding_meV": 1.9, "hole_polaron_mass_m_e": 0.44, "mean_longitudinal_polar_phonon_meV": 11}, "structure": {"cell": {"a": 6.209}, "sites": [["Au", "3c", 0, 0.5, 0.5], ["Nb", "1b", 0.5, 0.5, 0.5], ["Te", "4e", 0.2462, 0.2462, 0.2462]], "relaxed_in": "r²SCAN+rVV10", "starting_structure": "a calculated one from the Alexandria database"}, "ground_state": {"method": "r²SCAN+rVV10", "program": "dft", "energy_above_hull_meV_per_atom": 1, "magnetic_order": "none"}, "notes_on_the_results": {"notes": ["ε∞ is 10.20 and ε₀ is 11.1, and 1/ε∞ − 1/ε₀, as a mean over directions, is 0.00808. The longitudinal polar modes that screen most lie between 8 and 13 meV.", "Electrons, at a point near k = (0.5, 0.46, 0.21): the conductivity mass is 0.97, and α uses ⟨√m⟩² = 0.99. Summed over the polar modes, α is 0.29, and with a mean phonon of 11 meV the length √(ħ/2mω) is 18.8 Å. The polaron is bound by 3.2 meV, and its mass is 1.0. None of these numbers for the electrons counts as a value, since in r²SCAN+rVV10 another valley at a point near k = (0.42, 0, 0), or a flat stretch of the band, lies within 0.05 eV of their edge, and the model leaves that out.", "Holes, at R: the conductivity mass is 0.43, and α uses ⟨√m⟩² = 0.36, over 3 bands. Summed over the polar modes, α is 0.17, and with a mean phonon of 11 meV the length √(ħ/2mω) is 31.3 Å. The polaron is bound by 1.9 meV, and its mass is 0.44. By direction and band, the masses run from about 0.21 to 1.0 or more, so one mass stands for them only roughly.", "With so narrow a calculated gap, ε∞ and a light band's mass can be far off, and the polarons' values with them."]}, "run_times": {"this_property": ["r²SCAN+rVV10 finite-difference Γ-point phonons with their ground state (8 atoms, 5×5×5 k-mesh): 28 s on 16 vCPUs (AMD EPYC).", "r²SCAN DFPT permittivity and Born charges with their ground state (8 atoms, 5×5×5 k-mesh, further k-points of its own for the field's response): 20 s on 16 vCPUs (AMD EPYC).", "r²SCAN+rVV10 single point with band energies (8 atoms, 54 k-points, bands at 204 k-points): 15 s on 16 vCPUs (AMD EPYC).", "r²SCAN+rVV10 single point with band energies, 4 runs (8 atoms, 54 k-points): from 8 s (bands at 1 k-point) to 25 s (bands at 49 k-points) on 4 vCPUs (AMD EPYC), summing to 53 s.", "Together these used 20 vCPU-minutes."]}}